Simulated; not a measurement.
{"formula": "Ca2PdPt3Ga4", "space_group": "P-4m2", "property": "plasma frequency and Fermi velocity", "method": {"name": "r²SCAN", "program": "The DFT code and BoltzTraP2 26.3.1", "known_error": "In our tests on 28 metals, its plasma frequencies missed the measured ones by 13% in the median and were mostly too high, most of all in the magnets Fe and FeSn, at 1.7 and 2.6 times the measured."}, "notes": ["BoltzTraP2 interpolated the bands from 702 irreducible k-points. The sums over the Fermi surface are at 300 K, without spin–orbit coupling. The plasma frequency is Drude's, unscreened. All electrons are taken to have one mean free path λ, which isn't calculated. Correlations that make electrons heavier are left out."], "values": {"plasma_frequency_eV": 4.14, "rms_fermi_velocity_1e5_m_per_s": 5.08, "resistivity_times_mean_free_path_1e-16_ohm_m2": 15.6, "lowest_plasma_frequency_eV": 3.49, "highest_plasma_frequency_eV": 4.43, "resistivity_times_mean_free_path_along_best_axis_1e-16_ohm_m2": 13.0, "resistivity_times_mean_free_path_along_worst_axis_1e-16_ohm_m2": 25.9}, "structure": {"cell": {"a": 4.188, "c": 10.636}, "sites": [["Ca", "2g", 0, 0.5, 0.2515], ["Pd", "1a", 0, 0, 0], ["Pt", "1b", 0.5, 0.5, 0], ["Pt", "2g", 0, 0.5, 0.6358], ["Ga", "1c", 0.5, 0.5, 0.5], ["Ga", "1d", 0, 0, 0.5], ["Ga", "2g", 0, 0.5, 0.8689]], "relaxed_in": "r²SCAN", "starting_structure": "a calculated one from the Alexandria database"}, "ground_state": {"method": "r²SCAN", "program": "dft", "energy_above_hull_meV_per_atom": 0, "magnetic_order": "none"}, "notes_on_the_results": {"notes": ["The plasma frequency is 4.43 eV in the ab plane and 3.49 along c, with a root mean square of 4.14. On their own k-mesh, these sums have 0.47 states per eV and atom at the Fermi level.", "The resistivity times λ is 13.0 × 10⁻¹⁶ Ω m² in the ab plane and 25.9 along c, with a harmonic mean of 15.6."]}, "run_times": {"this_property": ["r²SCAN single point with band energies (10 atoms, 256 k-points, bands at 50 k-points): 33 s on 4 vCPUs (AMD EPYC).", "r²SCAN single point with band energies, 6 runs (10 atoms, 256 k-points): from 15 s (bands at 276 k-points) to 33 s (bands at 320 k-points) on 16 vCPUs (AMD EPYC), summing to 2.5 min.", "BoltzTraP2, band interpolation and Boltzmann transport, 4 runs (10 atoms, 9 bands): from 5 s (50 irreducible k-points) to 8 s (702 irreducible k-points) on 4 vCPUs (AMD EPYC), summing to 25 s.", "Together these used 45 vCPU-minutes."]}}